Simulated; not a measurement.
{"formula": "CoNb2Se6", "space_group": "C2/m", "property": "plasma frequency and Fermi velocity", "method": {"name": "r²SCAN+rVV10", "program": "The DFT code and BoltzTraP2 26.3.1", "known_error": "In our tests on 28 metals, its plasma frequencies missed the measured ones by 13% in the median and were mostly too high, most of all in the magnets Fe and FeSn, at 1.7 and 2.6 times the measured."}, "notes": ["BoltzTraP2 interpolated the bands from 421 irreducible k-points. The sums over the Fermi surface are at 300 K, without spin–orbit coupling. The plasma frequency is Drude's, unscreened. All electrons are taken to have one mean free path λ, which isn't calculated. Correlations that make electrons heavier are left out.", "These are the figures of the magnetic order that is given, and can change much with that order.", "The remaining notes are on the crystal's structure and ground state.", "Without a U, r²SCAN+rVV10 can turn an insulating sulfide or selenide with moments into a metal, as r²SCAN did GaV₄S₈ in our tests, though most such metals had no gap in HSE06 either.", "r²SCAN+rVV10 can give a metal moments that are too large, or that the real one lacks, and can choose the wrong order."], "caution": "Some of these results are doubtful; see the notes after them.", "values": {"plasma_frequency_eV": 1.84, "rms_fermi_velocity_1e5_m_per_s": 4.78, "resistivity_times_mean_free_path_1e-16_ohm_m2": 72.7, "lowest_plasma_frequency_eV": 0.17, "highest_plasma_frequency_eV": 3.11, "resistivity_times_mean_free_path_along_best_axis_1e-16_ohm_m2": 25.8, "resistivity_times_mean_free_path_along_worst_axis_1e-16_ohm_m2": null}, "structure": {"cell": {"a": 12.656, "b": 3.387, "c": 10.391, "beta": 118.04}, "sites": [["Co", "2a", 0, 0, 0], ["Nb", "4i", 0.3232, 0, 0.7134], ["Se", "4i", 0.0014, 0, 0.2257], ["Se", "4i", 0.2076, 0, 0.1171], ["Se", "4i", 0.3415, 0, 0.4619]], "relaxed_in": "r²SCAN+rVV10", "starting_structure": "a calculated one from the Alexandria database"}, "ground_state": {"method": "r²SCAN+rVV10", "program": "dft", "energy_above_hull_meV_per_atom": 60, "magnetic_order": "antiferromagnetic", "kind_of_order_is_decided_in_this_method": false}, "notes_on_the_results": {"notes": ["The plasma frequency is 3.11 eV along b, 0.67 at 8° from the normal to the ab plane and 0.17 at 8° from a, with a root mean square of 1.84. On their own k-mesh, these sums have 0.12 states per eV and atom at the Fermi level.", "The resistivity times λ is 25.8 × 10⁻¹⁶ Ω m² along b, 424 at 8° from the normal to the ab plane and 6100 at 8° from a, with a harmonic mean of 72.7. A product of over 999 isn't given as a value, since it is only rough, and the k-mesh's noise can make it far too low.", "A plasma frequency under 0.2 eV may be mostly the k-mesh's noise.", "Its free electrons move almost only along one direction. Such a metal often opens a gap by a Peierls distortion, which needs a larger cell or less symmetry than the relaxation allows.", "The remaining notes are on the crystal's structure and ground state.", "The magnetic order is undecided, since the lowest states are too close to rank with confidence."]}, "run_times": {"this_property": ["r²SCAN+rVV10 single point with band energies, 5 runs (18 atoms, 320 k-points, spin-polarised): from 80 s (bands at 64 k-points) to 3.2 min (bands at 320 k-points) on 16 vCPUs (AMD EPYC), summing to 13 min.", "BoltzTraP2, band interpolation and Boltzmann transport, 3 runs (18 atoms): from 4 s (14 bands, 180 irreducible k-points) to 6 s (14 bands, 421 irreducible k-points) on 4 vCPUs (AMD EPYC), summing to 15 s.", "Together these used 3.4 vCPU-hours."]}}